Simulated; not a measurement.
{"formula": "Ba4LuPt3O12", "space_group": "C2/m", "property": "relaxed structure and formation energy", "method": {"name": "r²SCAN", "program": "our DFT code", "known_error": "On oxides and halides in our tests, it missed measured formation enthalpies by 0.07 eV per atom and volumes by 1% on average. Its competing phases and elements may have used any of our builds. Put on one zero, their energies agreed within 0.13 meV per atom in nine of ten, but about one magnetic run in fifty ended in another state."}, "notes": ["A learned potential took the relaxation's first steps, and DFT finished it. No distortion of lower symmetry was looked for, except any that an order of spins or orbitals brings, so the crystal may be unstable against one.", "The values with spin–orbit coupling rest on a further run, with no atom moved and the spins started along c. All the others leave it out. In our tests on six compounds, our DFT code and VASP differed by 0.01 eV per atom on average in the coupling's effect on the formation energy.", "The hull is built from a list of measured and predicted phases of these elements, in the same method. Most of those were relaxed by a learned potential and then loosely by DFT, which in a few left the potential's cell as it was.", "In our tests the cohesive energies of 22 transition metals missed by 0.4 eV per atom on average, and a compound carries its elements' errors in proportion.", "The states at the Fermi level are averaged over about 0.1 eV.", "A label such as Ba1 counts that element's sites, in the structure's order.", "The formation energy is relative to bcc Ba, hcp Lu (ferromagnetic in r²SCAN, unlike the real metal; the moments lower that metal by about 25 meV per Lu atom), fcc Pt and O₂ molecules.", "Our list of phases has no other structure of this formula, so none was compared.", "Without a U, r²SCAN can turn an insulating oxide or halide with moments into a metal.", "r²SCAN can give a metal moments that are too large, or that the real one lacks, and can choose the wrong order."], "caution": "Some of these results are doubtful; see the notes after them.", "values": {"formation_energy_eV_per_atom": -2.119, "energy_above_hull_meV_per_atom": 5, "cohesive_energy_eV_per_atom": 5.3, "band_gap_eV": 0.0, "states_at_fermi_level_per_eV_per_atom": 0.4, "unenhanced_sommerfeld_coefficient_mJ_per_K2_per_mol_of_atoms": 0.94, "density_g_per_cm3": 8.37, "volume_Å3_per_atom": 14.89, "magnetic_order": "ferromagnetic", "kind_of_order_is_decided_in_this_method": false, "net_moment_μB_per_formula_unit": 0.97, "formation_energy_with_spin_orbit_eV_per_atom": -2.14, "band_gap_with_spin_orbit_eV": 0.0, "states_at_fermi_level_with_spin_orbit_per_eV_per_atom": 0.45, "dimensions_of_bonding": 3, "is_polar": false, "nearest_neighbours_Å": {"Pt–O": 1.97, "Lu–O": 2.16, "Ba–O": 2.73}, "neighbours": {"Ba1": "12 O (9 at 2.83 to 2.96 and 3 at 3.48 to 3.55 Å) and 3 Pt (1 at 3.45 and 2 at 3.54 Å) [distorted BaO₁₂ anticuboctahedron]", "Ba2": "12 O at 2.73 to 3.35 Å [BaO₁₂ cuboctahedron]", "Lu": "6 O at 2.16 Å [LuO₆ octahedron]", "Pt1 and Pt2": "6 O at 1.97 to 2.05 Å [PtO₆ octahedron, angles 79 to 100°]", "O1": "1 Pt at 1.97 Å, 1 Lu at 2.16 Å and 3 Ba (1 at 2.73 and 2 at 2.95 Å)", "O2 and O4": "2 Pt at 2.03 to 2.05 Å (85° apart) and 4 Ba (3 at 2.83 to 2.96 and 1 at 3.35 to 3.48 Å)", "O3": "1 Pt at 1.98 Å, 1 Lu at 2.16 Å and 4 Ba at 2.79 to 3.22 Å"}, "shortest_distances_of_other_pairs_Å": {"Pt–Pt": 2.75, "Ba–Lu": 3.62, "Ba–Ba": 3.93}, "lowest_mixture_of_other_formulas": [{"formula": "BaPtO3", "space_group": "P6_3cm", "share_of_atoms": 0.5, "formation_energy_eV_per_atom": -1.738, "structure_is_by_analogy": true}, {"formula": "Ba2LuPtO6", "space_group": "Fm-3m", "share_of_atoms": 0.5, "formation_energy_eV_per_atom": -2.51, "structure_is_by_analogy": true}], "energy_above_that_mixture_meV_per_atom": 5}, "structure": {"cell": {"a": 10.12, "b": 5.826, "c": 10.973, "beta": 112.96}, "sites": [["Ba", "4i", 0.1303, 0, 0.3709], ["Ba", "4i", 0.2781, 0, 0.8667], ["Lu", "2a", 0, 0, 0], ["Pt", "2d", 0, 0.5, 0.5], ["Pt", "4i", 0.4289, 0, 0.2317], ["O", "4i", 0.2317, 0, 0.0957], ["O", "4i", 0.378, 0, 0.6091], ["O", "8j", 0.0132, 0.2558, 0.863], ["O", "8j", 0.1138, 0.2768, 0.6454]], "relaxed_in": "r²SCAN", "before_relaxation": {"source": "a guess, made by putting other elements into another crystal's structure, and relaxing or resizing it with learned potentials", "space_group": "C2/m", "cell": {"a": 10.128, "b": 5.829, "c": 10.937, "beta": 112.72}, "sites": [["Ba", "4i", 0.13, 0, 0.3689], ["Ba", "4i", 0.2804, 0, 0.8705], ["Lu", "2a", 0, 0, 0], ["Pt", "2d", 0, 0.5, 0.5], ["Pt", "4i", 0.4282, 0, 0.2322], ["O", "4i", 0.2304, 0, 0.0972], ["O", "4i", 0.3784, 0, 0.6094], ["O", "8j", 0.0141, 0.2566, 0.8639], ["O", "8j", 0.1141, 0.2765, 0.6439]]}}, "notes_on_the_results": {"notes": ["Through its 12 O, Ba1 shares faces with 7 Ba, 1 Lu and 6 Pt, and corners with 9 Ba and 3 Pt. Through its 12 O, Ba2 shares faces with 7 Ba, 3 Lu and 4 Pt, and corners with 9 Ba and 3 Pt. Through its 6 O, Lu shares faces with 8 Ba, and corners with 6 Pt. Through its 6 O, Pt1 shares faces with 6 Ba and 2 Pt, and corners with 6 Ba. Through its 6 O, Pt2 shares faces with 7 Ba and 1 Pt, and corners with 3 Ba and 3 Lu.", "The relaxed crystal is itself among the listed phases, one built by analogy with a form of Ba₄NdIr₃O₁₂.", "The magnetic order is undecided, since a rougher run with opposed spins, which are slight within the atomic spheres, ended near or below parallel spins and wasn't followed up.", "Its Fermi level lies about 0.2 eV below a gap of about 2.3 eV, with 1 hole between them for every 20 atoms. A functional without exact exchange, or a high symmetry, can spread out a carrier that the real crystal traps."]}, "run_times": {"relaxation_and_ground_state": ["The learned potential PET-MAD, first guess at the structure, which DFT may not use (20 atoms): 13 s on 4 vCPUs (AMD EPYC).", "Our DFT code, r²SCAN single point, 2 runs (20 atoms): 25 s (60 k-points, light settings) and 52 s (32 k-points, spin-polarised) on 4 vCPUs (Intel Xeon).", "Our DFT code, r²SCAN single point, 11 runs: from 7 s (20 atoms, 72 k-points, spin-polarised, light settings) to 62 s (20 atoms, 324 k-points) on 16 vCPUs, summing to 5.7 min.", "Our DFT code, r²SCAN relaxation (20 atoms, 147 k-points, spin-polarised, 6 steps): 24 s on 16 vCPUs (AMD EPYC).", "Our DFT code, r²SCAN single point with band energies, 3 runs (20 atoms, 324 k-points, spin-polarised): from 43 s (bands at 39 k-points) to 2.8 min (bands at 232 k-points) on 16 vCPUs, summing to 5.0 min.", "Our DFT code, r²SCAN single point with density of states (20 atoms, 75 k-points, 600-point k-mesh for the density of states, spin-polarised): 18 s on 16 vCPUs (AMD EPYC).", "Our DFT code, r²SCAN+SOC single point with density of states (20 atoms, 75 k-points, 600-point k-mesh for the density of states): 3.8 min on 16 vCPUs (Intel Xeon).", "Together these used 4.1 vCPU-hours."]}}